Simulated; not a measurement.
{"formula": "Ti4InAlC2", "space_group": "P-6m2", "property": "relaxed structure and formation energy", "method": {"name": "r²SCAN", "program": "dft", "known_error": "On alloys and other crystals with few anions or none in our tests, it missed measured formation enthalpies by 0.05 eV per atom and volumes by 1.5% on average. Its competing phases and elements may have used one too. Put on one zero, their energies agreed within 0.13 meV per atom in nine of ten, but about one magnetic run in fifty ended in another state."}, "notes": ["A learned potential took the relaxation's first steps, and DFT finished it. No distortion of lower symmetry was looked for, except any that an order of spins or orbitals brings, so the crystal may be unstable against one.", "The hull is built from a list of measured and predicted phases of these elements, in the same method. Most of those were relaxed by a learned potential and then loosely by DFT, which in a few left the potential's cell as it was.", "In our tests the cohesive energies of 22 transition metals missed by 0.4 eV per atom on average, and a compound carries its elements' errors in proportion.", "The states at the Fermi level are averaged over about 0.1 eV.", "A label such as Ti1 counts that element's sites, in the structure's order.", "Our list of phases has no other structure of this formula, so none was compared."], "values": {"formation_energy_eV_per_atom": -0.789, "energy_above_hull_meV_per_atom": 4, "cohesive_energy_eV_per_atom": 5.78, "band_gap_eV": 0.0, "states_at_fermi_level_per_eV_per_atom": 0.3, "unenhanced_sommerfeld_coefficient_mJ_per_K2_per_mol_of_atoms": 0.7, "density_g_per_cm3": 5.14, "volume_Å3_per_atom": 14.43, "magnetic_order": "none", "dimensions_of_bonding": 3, "is_polar": false, "nearest_neighbours_Å": {"Ti–C": 2.1, "Ti–Al": 2.89, "Ti–In": 3.02}, "neighbours": {"Ti1": "3 C at 2.12 Å, 9 Ti (3 at 2.88 and 6 at 3.09 Å) and 3 Al at 2.89 Å", "Ti2": "3 C at 2.10 Å, 9 Ti (3 at 2.88 and 6 at 3.09 Å) and 3 In at 3.02 Å", "In": "6 Ti at 3.02 Å and 6 In at 3.09 Å [anticuboctahedron]", "Al": "6 Ti at 2.89 Å and 6 Al at 3.09 Å [anticuboctahedron]", "C": "6 Ti (3 at 2.10 and 3 at 2.12 Å) [CTi₆ octahedron, angles 86 to 95°]"}, "lowest_mixture_of_other_formulas": [{"formula": "Ti2AlC", "space_group": "P6_3/mmc", "share_of_atoms": 0.5, "formation_energy_eV_per_atom": -0.792, "structure_is_from": "the Materials Project"}, {"formula": "Ti2InC", "space_group": "P6_3/mmc", "share_of_atoms": 0.5, "formation_energy_eV_per_atom": -0.794, "structure_is_from": "the Materials Project"}], "energy_above_that_mixture_meV_per_atom": 4}, "structure": {"cell": {"a": 3.095, "c": 13.923}, "sites": [["Ti", "2g", 0, 0, 0.337], ["Ti", "2h", "1/3", "2/3", 0.175], ["In", "1a", 0, 0, 0], ["Al", "1d", "1/3", "2/3", 0.5], ["C", "2i", "2/3", "1/3", 0.2547]], "relaxed_in": "r²SCAN", "before_relaxation": {"source": "a calculated one, made by putting other elements into a structure from the Materials Project or the Crystallography Open Database and relaxing it with the learned potential PET-OMat", "space_group": "P-6m2", "cell": {"a": 3.109, "c": 13.966}, "sites": [["Ti", "2g", 0, 0, 0.3364], ["Ti", "2h", "1/3", "2/3", 0.1754], ["In", "1a", 0, 0, 0], ["Al", "1d", "1/3", "2/3", 0.5], ["C", "2i", "2/3", "1/3", 0.2549]]}}, "notes_on_the_results": {"notes": ["Through its 3 C, each Ti shares edges with 3 Ti, and corners with 9 Ti (Ti–C–Ti 94 to 179°). That count leaves out In and Al.", "The formation energy is relative to ω-Ti (lower in r²SCAN than its usual form), tetragonal In, fcc Al and graphite.", "No lower state came from starting with parallel spins.", "Its electrons could fill whole bands, but these overlap the next by at least 1.82 eV."]}, "run_times": {"relaxation_and_ground_state": ["The learned potential PET-MAD, first guess at the structure, which DFT may not use (8 atoms): 16 s on 4 vCPUs (AMD EPYC).", "r²SCAN single point, 5 runs (8 atoms): from 9 s (363 k-points, light settings) to 19 s (1,024 k-points) on 4 vCPUs (AMD EPYC), summing to 64 s.", "r²SCAN relaxation (8 atoms, 432 k-points, 5 steps): 18 s on 4 vCPUs (AMD EPYC).", "r²SCAN single point with band energies (8 atoms, 507 k-points, bands at 164 k-points): 23 s on 4 vCPUs (AMD EPYC).", "Together these used 8.1 vCPU-minutes."]}}